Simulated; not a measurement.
{"formula": "Y5SiSe5", "space_group": "C2/m", "property": "electric field gradients and quadrupole couplings", "method": {"name": "r²SCAN+rVV10", "program": "dft", "known_error": "In our tests on 74 crystals, 83 quadrupole couplings of various elements lay typically 10% from the measured ones, and within 25% four times in five, though small ones can be far off."}, "notes": ["The gradients are for atoms at rest. Vzz is the tensor's principal value of largest size. A site's number counts its element's sites in the structure's order."], "caution": "Some of these results are doubtful; see the notes after them.", "values": {"sites": {"Y1": {"Vzz_1e21_V_per_m2": -7.89, "asymmetry": 0.05}, "Y2": {"Vzz_1e21_V_per_m2": -3.64, "asymmetry": 0.16}, "Y3": {"Vzz_1e21_V_per_m2": -4.18, "asymmetry": 0.79}, "Si": {"Vzz_1e21_V_per_m2": 0.88, "asymmetry": 0.34}, "Se1": {"Vzz_1e21_V_per_m2": -5.5, "asymmetry": 0.44, "Vzz_axis": "along b"}, "Se2": {"Vzz_1e21_V_per_m2": -2.13, "asymmetry": 0.77, "Vzz_axis": "towards a neighbouring Y"}, "Se3": {"Vzz_1e21_V_per_m2": -2.72, "asymmetry": 0.22, "Vzz_axis": "towards a neighbouring Y"}}}, "structure": {"cell": {"a": 12.918, "b": 5.738, "c": 8.125, "beta": 108.43}, "sites": [["Y", "2a", 0, 0, 0], ["Y", "4i", 0.338, 0, 0.6701], ["Y", "4i", 0.3412, 0, 0.1703], ["Si", "2b", 0, 0.5, 0], ["Se", "2d", 0, 0.5, 0.5], ["Se", "4i", 0.1706, 0, 0.3345], ["Se", "4i", 0.1697, 0, 0.8357]], "relaxed_in": "r²SCAN+rVV10", "starting_structure": "a calculated one from the Alexandria database"}, "ground_state": {"method": "r²SCAN+rVV10", "program": "dft", "energy_above_hull_meV_per_atom": 0, "magnetic_order": "none"}, "notes_on_the_results": {"notes": ["By Löwdin's projections, Se1's p orbital along the axis of Vzz holds 1.66 electrons, and the two across it 1.55 each on average; Se2's p orbital along the axis of Vzz holds 1.60 electrons, and the two across it 1.56 each on average; Se3's p orbital along the axis of Vzz holds 1.60 electrons, and the two across it 1.56 each on average. These counts move charge from anions to cations, so they compare only between sites with like neighbours, and to about 0.03 electron. In our tests an imbalance of under 0.2 electron followed the gradient poorly.", "At Y1, Y2, Y3 and Si, a coarser mesh of k-points may change the gradient by up to a quarter, or by 0.04 × 10²¹ V/m² where it is small."]}, "run_times": {"this_property": ["r²SCAN+rVV10 single point with electric field gradients, 2 runs (11 atoms): 16 s (288 k-points) and 21 s (672 k-points) on 16 vCPUs (AMD EPYC).", "r²SCAN+rVV10 single point (11 atoms, 288 k-points): 17 s on 16 vCPUs (AMD EPYC).", "Together these used 14 vCPU-minutes."]}}